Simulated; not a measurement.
{"formula": "Sr2CuO2Br", "space_group": "R-3m", "property": "band gap", "method": {"name": "HSE06, without phonons or spin–orbit coupling, but for the values that name the coupling", "program": "dft"}, "notes": ["HSE06's band edges were sought on its k-mesh, at points where the ground state's bands lie at or near their edges, and where its own levels pointed to a narrower gap. So a place that symmetry doesn't fix is usually taken from those bands, and is only rough.", "Coordinates of k are in the reciprocal axes of the conventional cell."], "structure": {"cell": {"a": 4.043, "c": 28.322}, "sites": [["Sr", "6c", 0, 0, 0.2475], ["Cu", "3a", 0, 0, 0], ["O", "6c", 0, 0, 0.0633], ["Br", "3b", 0, 0, 0.5]], "relaxed_in": "r²SCAN", "starting_structure": "a measured one from the Crystallography Open Database"}, "values": {"band_gap_eV": 4.19, "gap_type": "indirect", "valence_top_at": "near k = (0.3, 0.3, 0)", "conduction_bottom_at": "Γ", "least_direct_gap_eV": 4.23, "least_direct_gap_at": "zone-boundary point k = (0.5, 0, 0.5)", "band_gap_with_spin_orbit_eV": 4.17}, "ground_state": {"method": "r²SCAN", "program": "dft", "energy_above_hull_meV_per_atom": 0, "band_gap_eV": 2.85, "magnetic_order": "none"}, "notes_on_the_results": {"notes": ["The gap with spin–orbit coupling is HSE06's, less the 0.02 eV that the coupling takes from the gap in r²SCAN on this structure."], "on_the_method": {"known_error": "In our tests on crystals other than halides to which it gave 4 to 6 eV, HSE06 missed 14 measured band gaps by 0.4 eV on average, nearly always too narrow, and 28 edges of absorption by as much, either way."}}, "run_times": {"this_property": ["HSE06 single point with band energies (6 atoms, 100 k-points, bands at 2 k-points): 14 s on 16 vCPUs (AMD EPYC).", "r²SCAN+SOC single point with band energies (6 atoms, 100 k-points, with a search for the band edges over many further k-points): 10 s on 16 vCPUs (AMD EPYC).", "Together these used 6.4 vCPU-minutes.", "Of these, the runs added for a study of the band edges with spin–orbit coupling (methods run: r²SCAN+SOC) used 2.7 vCPU-minutes.", "A calculation may also rest on runs that weren't added for it."]}}